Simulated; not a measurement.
{"fragment": "HCO", "formula": "CHO", "face": "θ-CuAl₂(101)", "about": "Part of a network of reactions for the thermal atomic layer deposition of CuAl2 on itself. The slab was cut from the crystal at rev-vdW-DF2's lattice (a = 6.044, c = 4.870 Å), and is 6.3 Å thick, with its lowest 42% of atoms held and Al and Cu outermost. In rev-vdW-DF2 its surface energy is 20% above that of the lowest face that was tried, (001), at chemical potentials midway between those of the film's equilibria with its two neighbouring solids. In rev-vdW-DF2's tests of this slab with Cl, CO and an adatom, a finer k-mesh than the energies' moved an energy of adsorption by up to 0.03 eV (2.5%), a wider cell (where the site was the same) by 0.01 eV (1.1%), and more held layers by 0.11 eV (10.4%), where the percentages are of those energies' mean size. By rev-vdW-DF2's static energies this ending would take up more Al even at the film's Al-poor limit, so a lone fragment here binds to a face that would probably be partly covered. The film is taken to be this form of the crystal, though it may grow in another, or be amorphous.", "method": "Plane-wave PAW DFT. rev-vdW-DF2 made the structures and vibrations, from starts that learned potentials proposed, and r²SCAN+rVV10, optB88-vdW and RPBE are single points on those structures. optB88-vdW is close kin to rev-vdW-DF2, so their agreement shows little, and RPBE has no dispersion, so it binds large fragments too weakly. A star marks what is adsorbed. Each fragment is alone in its cell on a clean face, where a film that grows is crowded and rough. Energies are electronic, with no zero-point energy unless they say so. The slab is Al48Cu24, with its lowest 30 atoms held, in a cell of 1.41 nm² by 22.5 Å, with a dipole correction. Its k-mesh is 2×2 shifted for structures and 3×3 shifted for energies, which are extrapolated from a Gaussian smearing of 0.2 eV. Each energy had a search for lower electronic states. rev-vdW-DF2's also tested for a magnet, and the other methods have spin only where it found one. Free molecules and solids were relaxed in rev-vdW-DF2 too, in cells and meshes of their own, and each method has one cutoff for them and the slab. Atoms count as bonded within 1.22 times the sum of their covalent radii plus 0.1 Å, and hollows of different stacking aren't told apart. Wavenumbers are with the slab held still, so by the reduced mass the stretch of a bond to one of its atoms is too low, by up to about half where that atom is much the lighter.", "search": "The learned potential PET-MAD relaxed 40 starts, which were made by docking it at random sites. It then tried 16 changes to the lowest. Another learned potential relaxed 96 more starts. DFT relaxed 5 of the proposed structures.", "known_errors": ["Against 9 binding energies of H, O and small molecules on Ru, Rh and Ir, derived from measurements, the mean absolute error was 0.33 eV (29% of the mean size) in rev-vdW-DF2, 0.49 (43%) in r²SCAN+rVV10, 0.33 (29%) in optB88-vdW and 0.29 (25%) in RPBE. In rev-vdW-DF2, all of them were too strong. RPBE's error is mostly that of NH₃ and two alkanes, which it binds too weakly or not at all. In rev-vdW-DF2, 7 differences between them of over 0.2 eV (0.61 on average) were 25% off, and 100% had the right sign. So rev-vdW-DF2 missed our pass mark (0.2 eV and 25%, with differences under 50% off and 85% right in sign). Trends between faces are barely tested. No measured case had a halogen, a precursor or a large ligand, or was on Mo or a compound.", "A random 75 early fragments were searched again, about three times as hard and from another seed. In rev-vdW-DF2 that found a state over 0.1 eV lower (3% of a mean formation energy) in 6 of them, by at most 0.8 eV. The larger ones among them had had about 50 to 65 starts on PET-MAD, where later ones have 112."], "formation_energy_eV": {"reaction": "CH4(g) + H2O(g) → HCO* + 2.5 H2(g)", "rev-vdW-DF2": 1.52, "r²SCAN+rVV10": 1.55, "optB88-vdW": 1.36, "RPBE": 2.36, "range": "1.00 eV, 59% of their mean size (0.19 eV without RPBE)", "signs": "agree"}, "in_rev-vdW-DF2": {"bonded": "C to 2 Al and 1 Cu; O to 2 Al", "bonds_to_the_slab_Å": {"C1–Al(s)": [2.0, 2.23], "C1–Cu(s)": [2.06], "O3–Al(s)": [1.83, 1.87]}, "own_bonds_Å": {"C1–H2": 1.1, "C1–O3": 1.51}, "bader_charge_e": -2.07, "bader_charges_e": {"C1": -0.69, "H2": 0.04, "O3": -1.43}, "work_function_eV": {"clean": 4.6, "with_it": 4.45}, "d_band_centre_of_the_bonded_atoms_when_clean_eV": -3.3, "largest_move_of_a_slab_atom_Å": 0.89, "wavenumbers_cm-1": "268 284 388 481 513 730 739 1180 2986", "poses_and_their_eV_above_it_on_the_structures_mesh": [["C to 2 Al and 1 Cu; O to 3 Al", 0.0], ["C to 2 Al and 1 Cu; O to 2 Al", 0.0], ["C to 1 Al and 1 Cu; O to 2 Al", 0.04], ["C to 1 Al and 1 Cu; O to 1 Al", 0.11]], "structure_Å": "C1 0.00 0.00 0.55; H2 -0.15 -0.23 1.62; O3 -0.44 -1.22 -0.23; Al(s) -2.03 -0.32 -0.31; Cu(s) -0.62 1.77 -0.31; Al(s) 1.76 0.66 -0.12; Al(s) 0.46 -1.94 -1.70"}, "notes_on_the_results": {"doubts": ["It moves an atom of the slab by 0.89 Å, so it doesn't simply lie on the face as that was cut."]}, "run_times": ["a search for a fragment's poses with the learned potential PET-MAD (75 atoms): 142 s on 16 vCPUs (AMD EPYC).", "relaxations with a learned potential, and not DFT (75 atoms): 10 s on one shared H100.", "rev-vdW-DF2 relaxation of a slab, 6 runs (72 to 75 atoms): 53 to 175 s each on 16 vCPUs (AMD EPYC, Intel Xeon).", "rev-vdW-DF2 single point on a slab, with a search for lower electronic states, 4 runs (72 to 75 atoms): 18 to 276 s each on 16 vCPUs (AMD EPYC, Intel Xeon).", "r²SCAN+rVV10 single point on a slab, with a search for lower electronic states, 2 runs (72 to 75 atoms): 102 to 152 s each on 16 vCPUs (AMD EPYC, Intel Xeon).", "optB88-vdW single point on a slab, with a search for lower electronic states, 2 runs (72 to 75 atoms): 28 to 61 s each on 16 vCPUs (AMD EPYC, Intel Xeon).", "RPBE single point on a slab, with a search for lower electronic states, 2 runs (72 to 75 atoms): 21 to 109 s each on 16 vCPUs (AMD EPYC, Intel Xeon).", "rev-vdW-DF2 force constants of an adsorbate by finite differences in the DFT code (75 atoms): 210 s on 16 vCPUs (AMD EPYC)."]}